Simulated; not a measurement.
{"formula": "Ta2Si", "space_group": "I4/mcm", "property": "electron–phonon coupling and superconductivity", "method": {"name": "Harmonic phonons and their coupling to the electrons by linear response in r²SCAN, without spin–orbit coupling, and then the isotropic Eliashberg equations, with an assumed μ* of 0.13, the conventional value (arXiv:cond-mat/9604124), which we take at the phonons' root mean square energy", "program": "dft", "known_error": "In our tests on 39 superconductors it gave 0.3 to 5.5 times the measured transition temperature, and typically 1.3 times, on 20 its λ was typically 1.5 times the value inferred from experiment, and a few metals that hardly superconduct, or don't, got transitions of up to 12 K."}, "notes": ["The mesh of phonons stands for a supercell 15 Å wide. The electrons' smearing of 0.4 eV, with which the phonons were calculated, can hide a weak charge-density wave. For the sums over the Fermi surface, the phonons and their coupling were interpolated onto a much denser mesh.", "Spin–orbit coupling is left out, which may matter with Ta.", "A transition temperature of zero means that none was found down to 0.1 K.", "Our own script gets the gap at 0 K, which is Δ and not 2Δ, from the isotropic transition by Mitrović's fit, the coherence length from that gap, and the penetration depth from λ and the plasma energy, as means over directions for a crystal without defects."], "caution": "Some of these results are doubtful; see the notes after them.", "values": {"electron_phonon_coupling_lambda": 0.4, "lambda_by_the_element_that_moves": {"Ta": 0.36, "Si": 0.04}, "three_lowest_branches_share_of_lambda_percent": 38, "most_strongly_coupled_share_of_the_zone_that_gives_half_of_lambda_percent": 42, "superconducting_temperature_K": 0.28, "superconducting_temperature_at_other_mu_star_K": {"0.10": 0.65, "0.16": 0}, "superconducting_temperature_anisotropic_K": 0.37, "superconducting_temperature_by_mcmillans_formula_K": 0.31, "superconducting_temperature_by_allen_and_dynes_formula_K": 0.31, "superconducting_gap_meV": 0.042, "london_penetration_depth_nm": 64, "coherence_length_nm": 1500, "sommerfeld_coefficient_with_phonon_enhancement_mJ_per_K2_per_mol_of_formula_units": 4.7, "states_of_both_spins_at_fermi_level_per_eV_per_atom": 0.47, "plasma_energy_eV": 3.6, "root_mean_square_fermi_speed_1e6_m_per_s": 0.41, "coupling_weighted_logarithmic_mean_phonon_energy_meV": 15, "coupling_weighted_root_mean_square_phonon_energy_meV": 19, "lambda_times_mean_square_phonon_energy_meV2": 150, "phonon_energy_below_which_half_of_lambda_lies_meV": 15, "highest_phonon_energy_meV": 55}, "structure": {"cell": {"a": 6.169, "c": 5.048}, "sites": [["Ta", "8h", 0.1636, 0.6636, 0], ["Si", "4a", 0, 0, 0.25]], "relaxed_in": "r²SCAN", "starting_structure": "a calculated one from the Materials Project"}, "ground_state": {"method": "r²SCAN", "program": "dft", "energy_above_hull_meV_per_atom": 0, "magnetic_order": "none"}, "notes_on_the_results": {"notes": ["The anisotropic transition temperature is from equations that let the gap vary over the Fermi surface, and follow the density of states away from the Fermi level. At a quarter of that temperature, the middle 90% of the states at the Fermi level have gaps of 0.036 to 0.072 meV, a spread of 71% of their mean. With a transition under 1 K, that spread is unsure, and isn't among the values.", "With an eighth of the points on the mesh for the Fermi surface, λ comes out 7% lower, and the transition 0.1 K lower. That is usually mostly the coarser mesh's own error, and no error bar. The full mesh's density of states is within 3% of the converged one. The phonons' own mesh wasn't refined. The phonons were calculated directly at none of the wavevectors that would double the primitive cell, so an instability there could be missed.", "The remaining notes are on the crystal's structure and ground state.", "Spin–orbit coupling takes the ground state's density of states at the Fermi level from 0.47 to 0.37 per eV per atom."]}, "run_times": {"this_property": ["r²SCAN single point, 2 runs (6 atoms): 5 s (5×5×5 k-mesh) and 11 s (10×10×10 k-mesh) on 4 vCPUs (AMD EPYC).", "r²SCAN relaxation (6 atoms, 360 k-points, 2 steps): 9 s on 4 vCPUs (AMD EPYC).", "r²SCAN DFPT electron–phonon coupling with its ground state, Boltzmann resistivity and Eliashberg equations (6 atoms, 6×6×6 k-mesh, 3×3×3 q-mesh, 16×16×16 fine k- and q-mesh): 31 min on 16 vCPUs (AMD EPYC).", "Together these used 8.3 vCPU-hours."]}}